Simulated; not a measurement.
{"formula": "La2Ni3AuAs4", "space_group": "P-4m2", "property": "orbital make-up of the electronic states", "method": {"name": "r²SCAN, with Löwdin's projections of the states", "program": "our DFT code", "known_error": "In our tests on 61 crystals, our DFT code and VASP agreed within 0.05 eV on a centre and 1 point on a share nine times in ten, but another choice of orbitals often changes a share by 10 to 60% of itself, and typically moves a centre by 0.1 eV, or by 0.3 for an early metal's d and 0.7 for a metal's p."}, "notes": ["Our DFT code projects the states on free atoms' orbitals, made orthogonal by Löwdin's method, and our own script averages over energy, so counts and shares are approximate.", "A shell's centre is the mean energy of the middle 80% of its filled states, over all its element's atoms, and its marks are the means around their 10% and 90% points. Its count includes its share of the bonds, so a formally empty shell has one too.", "Energies are from the Fermi level, and states are counted down to −12 eV, or −17 for La 5d, As 4s and As 4p. A shell may have gaps between its marks, so its centre is a mean and needn't be a level. Weight in a distant band can pull a mark far out, and the centre too.", "Densities of states are of both spins, and are converged to about 5%, except beside narrow peaks and in dips. Those at the Fermi level are averaged over about 0.1 eV, so beside a steep edge they take in its tail.", "The rest of the states lies in shells that aren't named, such as most elements' outer s, or in no orbital, as between the atoms. Most metals' empty p shells aren't projected on, so their neighbours' counts and shares take in part of that weight.", "The d shell of La is wide enough to take in part of the neighbours' states, so its weight in the filled states and at the Fermi level can be too high.", "The f shell of La is empty in the free atom, so its count is mixed in from other states, and its weight in the filled states and at the Fermi level depends much on the projection.", "These states are calculated without spin–orbit coupling, which would split Au 5d."], "values": {"filled_shells": {"La 5d": {"electrons_per_atom": 2.2, "centre_eV": null, "lower_mark_eV": null, "upper_mark_eV": -0.7}, "La 4f": {"electrons_per_atom": 0.2, "centre_eV": -2.02, "lower_mark_eV": -5.5, "upper_mark_eV": -0.3}, "Ni 3d": {"electrons_per_atom": 8.9, "centre_eV": -2.04, "lower_mark_eV": -3.8, "upper_mark_eV": -0.8}, "Au 5d": {"electrons_per_atom": 9.5, "centre_eV": -5.53, "lower_mark_eV": -6.5, "upper_mark_eV": -3.1}, "As 4s": {"electrons_per_atom": 1.6, "centre_eV": -11.73, "lower_mark_eV": -12.8, "upper_mark_eV": -6.4}, "As 4p": {"electrons_per_atom": 3.7, "centre_eV": -4.1, "lower_mark_eV": -6.5, "upper_mark_eV": -1.3}}, "states_at_the_fermi_level_per_eV_per_atom": 0.4, "mean_states_per_eV_per_atom_in_ranges_from_the_fermi_level": {"−1.5 to 0 eV": 0.81, "−0.3 to 0 eV": 0.42, "0 to 0.3 eV": 0.44, "0 to 1.5 eV": 0.36}, "shares_at_the_fermi_level_percent": {"Ni 3d": 44, "As 4p": 28, "La 5d": 12, "La 4f": 5, "As 4s": 3, "Au 5d": 3, "the rest": 5}, "states_at_the_fermi_level_per_eV_per_atom_of_its_element": {"La 5d": 0.24, "La 4f": 0.1, "Ni 3d": 0.58, "Au 5d": 0.11, "As 4s": 0.029, "As 4p": 0.28}}, "structure": {"cell": {"a": 4.335, "c": 9.622}, "sites": [["La", "2g", 0, 0.5, 0.2562], ["Ni", "1a", 0, 0, 0], ["Ni", "2g", 0, 0.5, 0.6069], ["Au", "1b", 0.5, 0.5, 0], ["As", "1c", 0.5, 0.5, 0.5], ["As", "1d", 0, 0, 0.5], ["As", "2g", 0, 0.5, 0.855]], "relaxed_in": "r²SCAN", "starting_structure": "a calculated one from the Alexandria database"}, "ground_state": {"method": "r²SCAN", "program": "our DFT code", "energy_above_hull_meV_per_atom": 43, "magnetic_order": "none"}, "notes_on_the_results": {"notes": ["Part of La 5d lies far down, among the s bands, which pull its lower mark down to −9.8 eV, and can pull its centre too, which comes out at −3.39 eV, so neither is given as a value.", "Within 1.5 eV of the Fermi level the density of states, per eV and atom and averaged over about 0.1 eV, is highest (1.49) at the lower end of that range. Within 1.5 eV of the Fermi level it is lowest (0.21) at +0.75 eV."]}, "run_times": {"this_property": ["Our DFT code, r²SCAN single point with density of states (10 atoms, 256 k-points, 1,575-point k-mesh for the density of states): 32 s on 16 vCPUs (AMD EPYC)."]}}